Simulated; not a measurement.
{"formula": "Nb2TeS3", "space_group": "Pm", "property": "orbital make-up of the electronic states", "method": {"name": "r²SCAN+rVV10, with Löwdin's projections of the states", "program": "our DFT code", "known_error": "In our tests on 61 crystals, our DFT code and VASP agreed within 0.05 eV on a centre and 1 point on a share nine times in ten, but another choice of orbitals often changes a share by 10 to 60% of itself, and typically moves a centre by 0.1 eV, or by 0.3 for an early metal's d and 0.7 for a metal's p."}, "notes": ["Our DFT code projects the states on free atoms' orbitals, made orthogonal by Löwdin's method, and our own script averages over energy, so counts and shares are approximate.", "A shell's centre is the mean energy of the middle 80% of its filled states, over all its element's atoms, and its marks are the means around their 10% and 90% points. Its count includes its share of the bonds, so a formally empty shell has one too.", "Energies are from the valence-band top, and states are counted down to −17 eV. A shell may have gaps between its marks, so its centre is a mean and needn't be a level. Weight in a distant band can pull a mark far out, and the centre too.", "The shares of the highest filled and the lowest empty state are means over any states that are degenerate with them. Those within 0.3 eV can differ, since a flatter band nearby can outweigh that state.", "The rest of the states lies in shells that aren't named, such as most elements' outer s, or in no orbital, as between the atoms. Most metals' empty p shells aren't projected on, so their neighbours' counts and shares take in part of that weight.", "These states are calculated without spin–orbit coupling, which would split Te 5p.", "The remaining notes are on the crystal's structure and ground state.", "r²SCAN+rVV10 can choose the wrong magnetic order, or give one to a crystal that really has none."], "caution": "The crystal's structure or ground state is in some doubt; see the notes after the results.", "values": {"filled_shells": {"Nb 4d": {"electrons_per_atom": 4.1, "centre_eV": null, "lower_mark_eV": null, "upper_mark_eV": -0.3}, "Te 5s": {"electrons_per_atom": 1.8, "centre_eV": -10.7, "lower_mark_eV": -11.4, "upper_mark_eV": -6.2}, "Te 5p": {"electrons_per_atom": 4.0, "centre_eV": -2.31, "lower_mark_eV": -4.9, "upper_mark_eV": -0.6}, "S 3p": {"electrons_per_atom": 4.4, "centre_eV": -3.21, "lower_mark_eV": -5.0, "upper_mark_eV": -1.2}}, "shares_within_0.3_eV_of_the_valence_band_top_percent": {"Nb 4d": 63, "S 3p": 20, "Te 5p": 13, "the rest": 4}, "shares_within_0.3_eV_of_the_conduction_band_bottom_percent": {"Nb 4d": 75, "S 3p": 15, "Te 5p": 5, "the rest": 4}, "shares_of_the_highest_filled_state_percent": {"Nb 4d": 66, "S 3p": 19, "Te 5p": 10, "the rest": 5}, "shares_of_the_lowest_empty_state_percent": {"Nb 4d": 75, "S 3p": 16, "Te 5p": 4, "the rest": 5}}, "structure": {"cell": {"a": 5.907, "b": 3.423, "c": 7.627, "beta": 121.75}, "sites": [["Nb", "1a", 0, 0, 0], ["Nb", "1b", 0.4835, 0.5, 0.9963], ["Te", "1a", 0.8639, 0, 0.3011], ["S", "1a", 0.5072, 0, 0.7743], ["S", "1b", -0.0066, 0.5, 0.7609], ["S", "1b", 0.3212, 0.5, 0.2385]], "relaxed_in": "r²SCAN+rVV10", "starting_structure": "a calculated one from the Open Quantum Materials Database"}, "ground_state": {"method": "r²SCAN+rVV10", "program": "our DFT code", "energy_above_hull_meV_per_atom": 90, "magnetic_order": "antiferromagnetic"}, "notes_on_the_results": {"notes": ["Part of Nb 4d lies far down, among the s bands, which pull its lower mark down to −8.4 eV, and can pull its centre too, which comes out at −2.84 eV, so neither is given as a value.", "The remaining notes are on the crystal's structure and ground state.", "The crystal's relaxation moved far from the starting structure.", "In its magnetic order, a distortion shifts atoms by up to 0.01 Å, which is averaged out in the structure that is given.", "Calculated moments can open a gap as narrow as this crystal's in one that is really a metal, as r²SCAN's do in TaSe₂, though a real gap may also be wider."]}, "run_times": {"this_property": ["Our DFT code, r²SCAN+rVV10 single point with density of states (24 atoms, 60 k-points, 378-point k-mesh for the density of states, spin-polarised): 7.5 min on 16 vCPUs (AMD EPYC)."]}}